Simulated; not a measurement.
{"material": "amorphous Ge₃₈As₂₃Te₃₉", "family": "infrared chalcogenide glasses", "design": {"base": "Ge", "second": "Te", "second_percent": 39, "third": "As", "third_percent": 23, "fourth": null, "fourth_percent": 0}, "nominal_atomic_percent": {"As": 23.0, "Ge": 38.0, "Te": 39.0}, "method": "One cell of this glass, which learned potentials quenched from the melt and DFT then relaxed. One cell's values scatter about the glass's. The melts were cooled under a load, which was chosen to bring six trial glasses near their measured densities. So fast a quench leaves more disorder than a real glass has, and the composition may really crystallise or unmix. VASP then calculated the cells in r²SCAN+rVV10 at one k-point, without spin. A cell counts as relaxed if no force is over 0.15 eV/Å. A learned potential proposes how the ions follow a strain or a field, and directions in which it slides are pinned. That can leave one cell's modulus a fifth too high. The moduli are Voigt's averages, an upper bound. Neighbours are counted within 0.4 Å of the sum of their covalent radii but not across four-membered rings, and their means are over the atoms. The mean bond length averages each kind of bond's median. The formation energy is from the elements' crystals and molecules, whose runs had their own cutoff and k-meshes, with no correction. The electrons' responses are plain r²SCAN's. The spectrum is of independent electrons on a finer mesh, with the empty bands raised by HSE06's shift. Tauc's line is fitted where α is 100,000 to 400,000 per cm. The index is at 1550 nm, from that spectrum alone. The index leaves out the defects' absorption, below the Tauc gap or under 0.25 eV in r²SCAN. A nearly gapless cell's index can be a fifth from the others'.", "check_against_measurements": {"summary": "Against measurements on chalcogenide films and glasses, this method's mean error, and its root-mean-square error in a change, were: density 3% low and 4% (32 cases, and 1 with no value); Young's modulus 14% low and 20% (32 cases); index 7% high and 11% (18 cases); dielectric constant κ 4% high and 24% (8 cases, and 2 with no value); Tauc gap 22% low and 29% (27 cases). Over amorphous materials of all sorts, they were 1% high and 2% for 50 bond lengths, and 1% high and 13% for 53 coordination numbers. Between like materials the Tauc gap did no better than predicting no change. There were too few cases to judge dielectric constant κ. No formation energy or thermal conductivity was compared.", "properties": {"density": {"bar": "met", "least_change_taken_as_resolved": "10%"}, "Young's modulus": {"bar": "missed, with an error in a change of 20%, against a bar of 13% and 44% for predicting no change", "least_change_taken_as_resolved": "22%"}, "refractive index": {"bar": "missed, with an error in a change of 11%, against a bar of 3.5% and 22% for predicting no change", "least_change_taken_as_resolved": "13%"}, "mean bond length": {"bar": "missed, with an error in a change of 2.7% among films, against a bar of 2% and 22% for predicting no change", "least_change_taken_as_resolved": "4%"}, "mean coordination number": {"bar": "missed, with an error in a change of 13% (15% among films), against a bar of 10% and 69% for predicting no change", "least_change_taken_as_resolved": "17%"}}, "failed": {"Tauc gap, between like materials": "an error in a change of 29%, against a bar of 9% and 24% for predicting no change"}}, "atoms_in_the_cell": {"As": 24, "Ge": 39, "Te": 40}, "density_g_per_cm3": 5.363, "youngs_modulus_gpa": 24.579, "mean_coordination": 3.049, "mean_bond_length_angstrom": 2.623, "formation_energy_ev_per_atom": 0.089, "bulk_modulus_gpa": 22.131, "shear_modulus_gpa": 9.346, "failures": [], "structure_from_the_learned_potential": {"cubic_cell_side_angstrom": 14.369, "positions_angstrom": {"As": [[7.329, 7.357, 2.769], [4.037, 7.486, 4.751], [5.813, 0.198, 12.933], [0.637, 9.458, 13.248], [3.871, 4.884, 13.365], [8.339, 3.783, 4.824], [3.774, 9.591, 2.202], [14.313, 8.162, 0.843], [2.127, 4.094, 6.261], [14.103, 0.055, 9.027], [5.798, 4.728, 6.996], [9.704, 1.456, 13.107], [5.183, 6.057, 2.99], [1.916, 4.018, 12.152], [7.647, 4.279, 12.323], [3.455, 1.965, 6.343], [1.784, 1.353, 9.064], [6.595, 0.007, 10.614], [2.375, 1.641, 11.472], [9.412, 4.67, 1.129], [1.733, 7.195, 3.911], [5.648, 11.039, 8.996], [8.164, 6.777, 0.431], [9.782, 13.422, 13.434]], "Ge": [[10.472, 7.694, 0.438], [0.941, 2.163, 1.638], [12.774, 5.594, 4.704], [7.352, 0.23, 4.868], [0.821, 4.836, 4.086], [3.409, 6.9, 9.077], [2.244, 10.924, 3.64], [3.748, 6.007, 6.733], [5.908, 4.327, 4.599], [0.223, 12.223, 10.214], [0.848, 3.584, 8.372], [3.983, 10.403, 10.768], [8.936, 5.622, 3.361], [1.283, 11.9, 13.844], [11.249, 7.577, 12.439], [7.425, 12.947, 13.829], [0.531, 8.546, 5.564], [8.87, 10.507, 4.786], [2.402, 4.778, 9.866], [1.717, 0.46, 5.353], [4.913, 9.15, 12.811], [12.677, 3.909, 8.318], [10.949, 3.948, 5.425], [12.306, 8.753, 9.36], [7.355, 2.065, 13.476], [8.764, 1.151, 10.87], [7.601, 12.082, 10.23], [5.479, 12.956, 5.511], [8.235, 1.936, 3.205], [10.166, 13.194, 1.647], [6.213, 9.021, 7.22], [11.084, 7.927, 6.96], [10.28, 11.856, 10.666], [2.297, 7.678, 1.478], [0.157, 5.161, 13.794], [5.446, 4.884, 11.498], [13.214, 9.874, 2.253], [0.5, 0.886, 12.894], [8.404, 13.467, 7.87]], "Te": [[0.245, 12.072, 2.163], [2.046, 9.116, 9.404], [7.458, 1.518, 7.15], [9.559, 13.11, 5.406], [10.582, 1.485, 2.36], [4.386, 13.095, 7.931], [4.591, 2.14, 3.976], [6.112, 10.482, 4.846], [12.432, 3.137, 10.827], [2.351, 0.386, 0.39], [2.847, 12.709, 11.299], [9.776, 8.255, 10.426], [14.198, 1.56, 3.896], [11.981, 1.948, 6.744], [10.751, 7.415, 4.224], [6.585, 3.001, 1.4], [11.983, 11.256, 8.49], [7.554, 6.595, 6.503], [10.822, 10.208, 1.25], [2.521, 7.144, 12.877], [13.314, 2.536, 14.288], [7.487, 12.697, 2.038], [10.337, 5.399, 7.655], [3.436, 13.326, 3.765], [11.935, 5.661, 1.284], [13.916, 6.637, 7.04], [7.329, 10.637, 12.605], [4.559, 3.242, 9.684], [13.089, 5.826, 11.435], [0.122, 13.263, 6.713], [13.286, 13.224, 12.45], [5.769, 7.175, 10.208], [10.512, 14.314, 9.422], [2.189, 4.44, 1.792], [3.922, 11.154, 0.144], [8.827, 9.77, 7.416], [12.839, 10.009, 4.874], [8.41, 3.54, 9.943], [2.33, 10.237, 6.304], [12.687, 9.753, 12.056]]}}, "structure_relaxed_by_dft": {"cubic_cell_side_angstrom": 14.445, "positions_angstrom": {"As": [[7.157, 7.611, 2.877], [3.956, 7.563, 4.799], [5.898, 0.341, 12.923], [0.564, 9.417, 13.324], [3.756, 4.748, 13.382], [8.546, 3.899, 4.688], [3.602, 9.667, 2.432], [14.253, 8.228, 0.893], [2.344, 4.047, 6.218], [14.199, 0.154, 9.133], [5.93, 4.776, 7.003], [9.863, 1.534, 13.015], [5.093, 6.192, 3.015], [1.77, 3.986, 12.076], [7.711, 4.389, 12.36], [3.672, 1.943, 6.314], [1.926, 1.254, 9.022], [6.662, 14.429, 10.616], [2.548, 1.699, 11.405], [9.033, 5.011, 0.913], [1.648, 7.135, 4.005], [5.663, 11.057, 9.138], [7.982, 7.231, 0.483], [9.868, 13.581, 13.361]], "Ge": [[10.46, 7.832, 0.703], [1.055, 2.089, 1.67], [12.653, 5.727, 4.053], [7.266, 0.396, 4.831], [0.727, 4.729, 4.228], [3.391, 6.86, 9.082], [2.145, 11.145, 3.765], [3.861, 6.024, 6.75], [6.047, 4.431, 4.575], [0.188, 12.323, 10.225], [0.993, 3.481, 8.253], [3.973, 10.232, 10.855], [8.823, 5.838, 3.269], [1.302, 11.779, 13.903], [11.167, 7.534, 12.72], [7.489, 13.151, 13.855], [0.468, 8.563, 5.643], [8.904, 10.593, 4.84], [2.454, 4.691, 9.83], [1.806, 0.496, 5.363], [4.864, 8.864, 12.824], [12.908, 3.738, 8.366], [11.092, 4.079, 5.306], [12.521, 8.754, 9.822], [7.507, 2.153, 13.467], [8.829, 1.168, 10.807], [7.664, 12.056, 10.423], [5.505, 13.077, 5.787], [8.396, 1.974, 3.112], [10.256, 13.446, 1.462], [6.453, 9.25, 7.323], [11.341, 7.915, 6.927], [10.383, 12.068, 10.71], [2.178, 7.773, 1.64], [14.093, 5.06, 13.96], [5.435, 4.811, 11.58], [13.231, 10.069, 2.231], [0.706, 0.849, 12.882], [8.273, 13.519, 7.704]], "Te": [[0.223, 12.236, 2.032], [2.0, 9.021, 9.475], [7.565, 1.634, 7.156], [9.601, 13.171, 5.355], [10.786, 1.687, 2.24], [4.231, 13.023, 8.164], [4.809, 2.142, 3.951], [6.086, 10.623, 4.961], [12.852, 2.33, 10.617], [2.533, 0.4, 0.375], [3.007, 12.532, 11.549], [9.872, 8.293, 10.571], [14.296, 1.46, 3.873], [12.102, 1.996, 6.529], [10.666, 7.587, 4.179], [6.782, 3.207, 1.313], [12.321, 11.301, 8.76], [7.741, 6.695, 6.836], [10.798, 10.581, 1.396], [2.61, 7.102, 13.078], [13.474, 2.351, 14.379], [7.636, 13.014, 1.987], [10.448, 5.403, 7.591], [3.548, 13.439, 3.873], [11.905, 5.38, 1.407], [14.066, 6.736, 7.244], [7.309, 10.777, 12.769], [4.678, 3.189, 9.673], [12.391, 5.351, 11.86], [0.237, 13.365, 6.76], [13.468, 13.258, 12.505], [5.709, 7.153, 10.351], [10.444, 14.359, 9.2], [2.16, 4.406, 1.935], [3.867, 11.003, 0.228], [9.067, 9.935, 7.493], [12.896, 10.108, 4.875], [8.528, 3.63, 9.988], [2.192, 10.358, 6.427], [12.598, 9.828, 12.404]]}}, "run_times": ["melt and quench on a learned NEP in LAMMPS, and an anneal on PET-MAD-S 1.6, 6 runs (97 to 103 atoms): 730 to 1,059 s each on 4 vCPUs (AMD EPYC, Intel Xeon).", "r²SCAN+rVV10 relaxation in VASP, 6 runs (97 to 103 atoms): 536 to 1,422 s each on 16 vCPUs (AMD EPYC, Intel Xeon).", "r²SCAN response to a field in VASP, 3 runs (97 to 103 atoms): 2,798 to 3,577 s each on 16 vCPUs (AMD EPYC).", "r²SCAN+rVV10 force constants in VASP, 3 runs (97 to 103 atoms): 661 to 950 s each on 16 vCPUs (AMD EPYC, Intel Xeon).", "r²SCAN+rVV10 elastic constants in VASP, 6 runs (97 to 103 atoms): 694 to 1,572 s each on 16 vCPUs (AMD EPYC).", "HSE06 levels in VASP, 4 runs (97 to 103 atoms): 201 to 470 s each on 16 vCPUs (AMD EPYC, Intel Xeon).", "r²SCAN optical spectrum in VASP, 4 runs (97 to 103 atoms): 552 to 908 s each on 16 vCPUs (AMD EPYC, Intel Xeon).", "r²SCAN response to a field in VASP, with no result: 105 s on 16 vCPUs (AMD EPYC)."]}